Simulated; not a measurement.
{"formula": "K2Sn(BO3)2", "space_group": "R-3m", "property": "elastic stiffness", "method": {"name": "r²SCAN, from the stresses under strains of about 1% with the atoms relaxed, at 0 K", "program": "dft", "known_error": "In our tests of r²SCAN on semiconductors and insulators without moments, the bulk modulus was typically 6% from the measured one (167 crystals), and the shear modulus 4%, mostly too high (57)."}, "notes": ["The constants are the independent ones, in Voigt's notation, with x along a and y in the plane of a and b.", "The first three moduli are a polycrystal's, as Hill's means of Reuss's and Voigt's bounds, and they give the sound speeds and the Debye temperature. The hydrostatic bulk modulus is a single crystal's, in the limit of zero pressure. The minimum conductivity is Cahill's estimate of what vibrations alone would carry in the same solid fully disordered, at high temperature, and isn't the crystal's.", "An elastically stable crystal can still have unstable vibrations.", "The values leave out spin–orbit coupling.", "The remaining notes are on the crystal's structure and ground state.", "The gap in r²SCAN is typically 20 to 30% too narrow, by our tests."], "caution": "Some of these results are doubtful; see the notes after them.", "structure": {"cell": {"a": 5.203, "c": 17.606}, "sites": [["K", "6c", 0, 0, 0.2075], ["Sn", "3a", 0, 0, 0], ["B", "6c", 0, 0, 0.4005], ["O", "18h", 0.1528, 0.8472, 0.596]], "relaxed_in": "r²SCAN", "starting_structure": "a calculated one, made by putting other elements into a structure from the Materials Project or the Crystallography Open Database and relaxing it with the learned potential PET-OMat"}, "values": {"bulk_modulus_GPa": 84.9, "shear_modulus_GPa": 36.4, "young_modulus_GPa": 95.6, "poisson_ratio": 0.31, "elastically_stable": true, "elastic_constants_GPa": {"C11": 266, "C12": 87.2, "C13": 36.4, "C33": 75.3, "C44": 10.5, "C14": -0.4}, "density_g_per_cm3": 3.8, "hydrostatic_bulk_modulus_GPa": 66.8, "bulk_modulus_bounds_GPa": [66.8, 103], "shear_modulus_bounds_GPa": [21.0, 51.9], "universal_anisotropy_index": 7.9, "bulk_over_shear_modulus": 2.33, "young_moduli_along_x_y_z_GPa": [229, 229, 67.8], "linear_compressibilities_along_x_y_z_per_TPa": [1.63, 1.63, 11.7], "longitudinal_sound_speed_km_per_s": 5.93, "transverse_sound_speed_km_per_s": 3.1, "mean_sound_speed_km_per_s": 3.47, "debye_temperature_K": 444, "minimum_lattice_thermal_conductivity_W_per_m_K": 1.3}, "ground_state": {"method": "r²SCAN", "program": "dft", "energy_above_hull_meV_per_atom": 5, "magnetic_order": "none"}, "notes_on_the_results": {"notes": ["The crystal is so anisotropic that its polycrystal's moduli are only a rough guide."]}, "run_times": {"this_property": ["r²SCAN relaxation in a fixed cell for the elastic constants, 4 runs (11 atoms, 196 k-points, 6 steps): 11 to 14 s each on 16 vCPUs (Intel Xeon), summing to 50 s.", "r²SCAN relaxation in a fixed cell for the elastic constants (11 atoms, 196 k-points, 2 steps): 14 s on 4 vCPUs (Intel Xeon).", "Together these used 14 vCPU-minutes."]}}